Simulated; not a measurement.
{"material": "amorphous Si₇₉N₁₁H₁₀ at 2.283 g/cm³", "nominal_atomic_percent": {"H": 10.0, "N": 11.0, "Si": 79.0}, "how_its_cells_were_made": "Learned potentials (NEPs) cooled 6 melts of about 105 atoms (starting temperature 2500 to 3100 K) at 5.6 to 380 K/ps, at the stated density. Of several coolings of each, the amorphous one of lowest energy was annealed by the learned potential PET-MAD. The amorphous ones were 5 from NEP89 and 1 from the NEP fitted to PBEsol. VASP, in r²SCAN+rVV10 without spin, then relaxed each glass's atoms at 0 K. Springs hindered gas molecules from forming while it was hot. The density is an input. So fast a quench leaves far more dangling bonds than a real film has, and the composition may really crystallise or unmix.", "cell": "Number 4 of 6. One cell's values scatter about the glass's.", "atoms_in_the_cell": {"H": 11, "N": 11, "Si": 83}, "structure": {"method": "A learned potential's quench, last relaxed in r²SCAN+rVV10 by our DFT code.", "cubic_cell_side_angstrom": 12.199, "positions_angstrom": {"H": [[0.7, 9.65, 4.23], [12.16, 0.83, 1.29], [6.06, 3.01, 1.57], [0.56, 10.85, 1.91], [9.19, 2.45, 0.13], [11.65, 3.16, 1.34], [2.89, 9.47, 7.48], [10.05, 1.43, 1.67], [7.75, 9.26, 6.91], [1.59, 1.65, 3.64], [11.4, 2.05, 3.54]], "N": [[11.98, 6.44, 8.66], [8.51, 8.88, 10.18], [6.5, 11.96, 3.98], [3.23, 1.56, 1.2], [2.54, 1.38, 3.91], [9.13, 0.86, 4.04], [8.56, 10.19, 3.49], [4.01, 3.65, 2.91], [5.12, 5.18, 0.66], [3.38, 7.24, 0.49], [8.2, 0.98, 8.72]], "Si": [[8.87, 7.45, 0.72], [3.77, 1.89, 2.81], [11.25, 1.63, 10.84], [6.03, 11.07, 10.68], [5.96, 1.29, 3.33], [0.53, 3.38, 9.05], [8.1, 11.86, 3.3], [5.44, 4.27, 2.08], [6.38, 9.16, 7.53], [9.37, 10.42, 10.08], [5.9, 7.14, 6.38], [4.72, 3.1, 9.91], [3.96, 4.4, 11.74], [11.62, 10.21, 4.77], [6.75, 8.44, 1.37], [7.92, 1.83, 11.88], [2.93, 6.08, 7.57], [11.65, 1.43, 8.52], [10.18, 5.89, 1.85], [3.89, 6.48, 5.38], [3.32, 4.32, 4.39], [12.04, 4.15, 5.74], [7.02, 4.96, 3.63], [7.0, 3.42, 10.39], [9.15, 1.38, 5.69], [2.88, 12.19, 0.5], [0.78, 7.14, 3.5], [6.03, 10.63, 0.78], [9.03, 7.23, 10.62], [7.44, 7.07, 4.68], [12.18, 11.44, 8.05], [2.57, 6.23, 11.42], [10.68, 9.04, 0.91], [9.82, 4.77, 5.49], [10.0, 2.01, 3.02], [7.08, 0.5, 1.42], [1.49, 2.08, 10.63], [2.56, 0.08, 5.1], [5.86, 11.38, 6.91], [11.38, 1.9, 6.25], [3.81, 10.44, 1.7], [0.64, 4.07, 1.45], [0.35, 12.06, 5.82], [6.4, 3.09, 4.93], [3.31, 1.23, 9.28], [4.6, 4.36, 7.98], [9.55, 7.05, 5.6], [11.31, 10.56, 11.42], [9.9, 10.69, 7.81], [3.43, 7.4, 9.55], [0.49, 9.79, 9.67], [8.5, 2.71, 8.75], [7.34, 5.72, 9.87], [0.54, 11.78, 0.73], [2.68, 9.5, 10.4], [3.78, 11.58, 10.56], [7.99, 0.14, 10.26], [5.73, 10.59, 4.71], [12.19, 8.1, 8.14], [0.3, 5.94, 12.17], [0.73, 5.25, 7.73], [2.59, 8.8, 0.51], [5.6, 7.17, 10.39], [4.37, 2.99, 6.12], [9.22, 4.26, 3.23], [2.5, 8.25, 4.68], [5.09, 6.92, 0.45], [8.12, 3.57, 6.58], [10.66, 8.89, 6.55], [10.18, 9.65, 3.08], [6.69, 5.34, 7.65], [0.52, 7.91, 1.25], [1.05, 4.78, 3.75], [2.02, 8.37, 6.96], [10.66, 7.4, 3.6], [3.95, 0.77, 6.96], [7.17, 9.07, 3.6], [8.13, 12.2, 7.27], [3.5, 10.33, 4.05], [11.08, 6.0, 10.16], [6.78, 9.04, 9.81], [2.44, 2.92, 0.42], [10.5, 3.69, 9.84]]}}, "density": {"method": "It's an input.", "g_per_cm3": 2.28}, "pressure": {"method": "The static pressure at that density, in r²SCAN+rVV10 by our DFT code.", "known_error": "It was within 1.5 GPa of VASP's in 19 films. It depends on the quench, and isn't a prediction of a deposited film's stress.", "gpa": 0.3}, "thermal_conductivity": {"method": "Calculated by the harmonic theory of Allen and Feldman, in r²SCAN+rVV10 without spin, by our plane-wave PAW DFT code. That relaxed the cell's atoms again at its volume, to 0.003 eV/Å, and found its force constants by perturbation theory, at 500 eV and the k-point (¼, ¼, ¼). They were interpolated to 4×4×4 wavevectors. The long-ranged forces of the Born charges are left out in this cell, where the filled and empty levels at that k-point, which may be a defect's, lie within 0.5 eV, and the levels there are smeared by 0.05 eV. A mode's diffusivity sums its couplings to the others by the heat flux, and we gave that sum's delta function a Gaussian's standard deviation of 1.2 meV, which is four spacings of the lower half of the modes. The modes have Bose–Einstein statistics, and the structure is frozen at every temperature. Anharmonicity, the long free paths of sound waves, any electrons' heat and a film's interfaces are left out.", "known_error": "It failed its check, and can read far too low. For 17 films of silicon nitride, silicon and carbon at room temperature, it gave a median 0.7 of the measured value, and 0.4 to 1.0 for eight in ten. It told them apart no better than one constant does. Hydrogenated silicon came out at a third of the measured value, and a bulk diamond-like carbon at under a tenth. Three carbon films read 0.8 to 1.5 at room temperature, and 0.4 to 0.9 at 100 K.", "cautions": ["Some of these results are doubtful; see the notes after them."], "at_300_k_w_per_m_k": 0.709, "along_x_y_and_z_at_300_k_w_per_m_k": [0.655, 0.802, 0.67], "by_temperature_w_per_m_k": {"100 K": 0.411, "150 K": 0.55, "200 K": 0.63, "250 K": 0.679, "300 K": 0.709, "400 K": 0.744, "500 K": 0.761, "600 K": 0.771}, "notes_on_the_results": {"cautions": ["In this cell, halving or doubling the Gaussian changes the value at 100 K by 13%."]}}, "run_times": ["r²SCAN+rVV10 relaxation, perturbation theory and Allen–Feldman sums in our DFT code (105 atoms): 719 s on 16 vCPUs (AMD EPYC)."]}